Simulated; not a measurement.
{"formula": "CaPd4Sn12", "space_group": "Im-3", "property": "plasma frequency and Fermi velocity", "method": {"name": "r²SCAN", "program": "The DFT code and BoltzTraP2 26.3.1", "known_error": "In our tests on 28 metals, its plasma frequencies missed the measured ones by 13% in the median and were mostly too high, most of all in the magnets Fe and FeSn, at 1.7 and 2.6 times the measured."}, "notes": ["BoltzTraP2 interpolated the bands from 518 irreducible k-points. The sums over the Fermi surface are at 300 K, without spin–orbit coupling. The plasma frequency is Drude's, unscreened. All electrons are taken to have one mean free path λ, which isn't calculated. Correlations that make electrons heavier are left out.", "The remaining notes are on the crystal's structure and ground state.", "r²SCAN puts grey tin, the reference for Sn, about 0.1 eV per atom too far below white tin, the metal (against the real difference in Mehl et al., arXiv:2010.07168). So a metal's formation energy can be about 0.1 eV too high for each Sn atom, as our fit to measured intermetallics also finds, with a wide scatter. That changes its energy above the hull only where elemental Sn is a competing phase."], "structure": {"cell": {"a": 9.458}, "sites": [["Ca", "2a", 0, 0, 0], ["Pd", "8c", 0.25, 0.25, 0.25], ["Sn", "24g", 0, 0.1593, 0.3438]], "relaxed_in": "r²SCAN", "starting_structure": "a calculated one from the Alexandria database"}, "values": {"plasma_frequency_eV": 3.19, "rms_fermi_velocity_1e5_m_per_s": 4.5, "resistivity_times_mean_free_path_1e-16_ohm_m2": 24.3}, "ground_state": {"method": "r²SCAN", "program": "dft", "energy_above_hull_meV_per_atom": 55, "magnetic_order": "none"}, "notes_on_the_results": {"notes": ["On their own k-mesh, these sums have 0.48 states per eV and atom at the Fermi level."]}, "run_times": {"this_property": ["r²SCAN single point with band energies, 9 runs (17 atoms, 5×5×5 k-mesh): from 7 s (bands at 35 k-points) to 88 s (bands at 320 k-points) on 16 vCPUs, summing to 4.5 min.", "BoltzTraP2, band interpolation and Boltzmann transport, 5 runs (17 atoms, 6 bands): from 3 s (18 irreducible k-points) to 6 s (518 irreducible k-points) on 4 vCPUs (Intel Xeon), summing to 21 s.", "Together these used 74 vCPU-minutes."]}}